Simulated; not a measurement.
{"formula": "LiTlFe2Br8", "space_group": "C2/m", "property": "refractive index and optical absorption", "method": {"name": "r²SCAN+U+rVV10 by independent particles, moved to HSE06's gap, without excitons, local fields, phonons or spin–orbit coupling", "program": "dft", "known_error": "We have no test on magnets, and in our tests on 54 other crystals with direct gaps over 1.2 eV, it missed the refractive index measured below the gap by 3% on average."}, "notes": ["In a magnet one shift for all transitions is crude, and those within an ion's own shell, which colour many such crystals, are missing. Its magnetic order, with its orbitals, has less symmetry than the given structure, and so adds to any difference between polarisations. Domains, or warmth, would average that part out. If p, d or f levels of Tl form a band edge, spin–orbit coupling mixes them, which can brighten a weak or forbidden transition, though not one that parity forbids.", "The onsets share the error of HSE06's gap. In our tests on 44 magnetic insulators of 3d metals, HSE06 missed the measured gap, mostly an edge of absorption, by 0.7 eV on average, and was usually too wide.", "The remaining notes are on the crystal's structure and ground state.", "In our tests on five chlorides and bromides, the gap in r²SCAN with a U was up to 1.5 eV too narrow.", "r²SCAN+U+rVV10 can choose the wrong magnetic order, or give one to a crystal that really has none."], "caution": "Some of these results are doubtful; see the notes after them.", "values": {"refractive_index_at_long_wavelengths": 1.99, "electronic_permittivity": 3.97, "refractive_index_at_589_nm": 2.14, "refractive_index_at_589_nm_by_polarisation": {"at 18° from a": 2.11, "at 3° from b": 2.13, "at 10° from c": 2.18}, "birefringence_at_long_wavelengths": 0.058, "birefringence_at_589_nm": 0.062, "abbe_number": 6.1, "onset_of_direct_absorption_at_1_per_μm_eV": 2.82, "onset_above_band_gap_eV": 0.1, "onset_of_direct_absorption_at_10_per_μm_eV": 2.93, "direct_absorption_at_589_nm_per_μm": 0, "efficiency_of_an_ideal_solar_cell_0.5_μm_thick_by_direct_absorption_percent": 6.7}, "structure": {"cell": {"a": 10.692, "b": 7.581, "c": 9.364, "beta": 97.63}, "sites": [["Li", "2a", 0, 0, 0], ["Tl", "2c", 0, 0, 0.5], ["Fe", "4i", 0.3917, 0, 0.2184], ["Br", "4i", 0.249, 0, 0.0067], ["Br", "4i", 0.3076, 0, 0.4371], ["Br", "8j", 0.0245, 0.2494, 0.2152]], "relaxed_in": "r²SCAN+U+rVV10 (U = 2.5 eV on Fe)", "starting_structure": "a calculated one from the Alexandria database"}, "ground_state": {"method": "r²SCAN+U+rVV10", "program": "dft", "energy_above_hull_meV_per_atom": 42, "magnetic_order": "antiferromagnetic"}, "notes_on_the_results": {"notes": ["Every transition is moved up by 0.71 eV, which makes the least direct gap 2.79 eV, as in HSE06. The band gap in HSE06 is 2.71 eV, and without phonons nothing is absorbed between the two.", "The transition across r²SCAN+U+rVV10's least direct gap is weak: its Kane energy 2|p|²/m is 0.02 eV, as a mean over polarisations. That is summed over the 3 transitions within about 0.03 eV of the lowest. No transition at that point up to 3.0 eV higher has a mean Kane energy of 1 eV.", "The polarisations' onsets lie close together: their spread, from where one reaches 1 per μm to where all do, is 0.02 eV.", "Up to 10 eV, the mean ε₂, smoothed by 0.1 eV, has peaks of 3.8 at 3.4 eV and 4.3 at 6.3 eV.", "Sunlight (AM1.5G) offers 3.9 mA/cm² above the band gap of 2.71 eV, of which a film 500 nm thick on a mirror, with no reflection at its front, absorbs 3.0 by direct transitions. With only the radiative loss of a perfect absorber with that gap, a film's efficiency would be 6.7%.", "Spin–orbit coupling, which is left out, narrows the band gap by an estimated 0.06 eV, and may move the onsets by as much. The Abbe number would be lower, with the edge so near to blue light.", "The remaining notes are on the crystal's structure and ground state.", "In its magnetic order, a distortion shifts atoms by up to 0.01 Å, which is averaged out in the structure that is given."]}, "run_times": {"this_property": ["HSE06 single point with band energies (24 atoms, 12 k-points, bands at 5 k-points, spin-polarised): 2.8 min on 32 vCPUs (Intel Xeon).", "r²SCAN+U+rVV10 single point with independent-particle optics (24 atoms, 54 k-points, 255 bands, k·p interpolation between the k-points, spin-polarised): 1.8 min on 16 vCPUs (AMD EPYC).", "r²SCAN+U+rVV10 single point with independent-particle optics (24 atoms, 54 k-points, 1 k-point for the optics, 66 empty bands, spin-polarised): 1.7 min on 16 vCPUs (Intel Xeon).", "Together these used 2.4 vCPU-hours."]}}